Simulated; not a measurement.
{"formula": "V4ZnC2S", "space_group": "P-6m2", "property": "orbital make-up of the electronic states", "method": {"name": "r²SCAN, with Löwdin's projections of the states", "program": "our DFT code", "known_error": "In our tests on 61 crystals, our DFT code and VASP agreed within 0.05 eV on a centre and 1 point on a share nine times in ten, but another choice of orbitals often changes a share by 10 to 60% of itself, and typically moves a centre by 0.1 eV, or by 0.3 for an early metal's d and 0.7 for a metal's p."}, "notes": ["Our DFT code projects the states on free atoms' orbitals, made orthogonal by Löwdin's method, and our own script averages over energy, so counts and shares are approximate.", "A shell's centre is the mean energy of the middle 80% of its filled states, over all its element's atoms, and its marks are the means around their 10% and 90% points. Its count includes its share of the bonds, so a formally empty shell has one too.", "In our tests against measurement (in arXiv:1505.05245 and arXiv:2007.11150), r²SCAN put the d states of Zn and Cd 1.6 to 3.2 eV too high.", "Energies are from the Fermi level, and states are counted down to −17 eV. A shell may have gaps between its marks, so its centre is a mean and needn't be a level. Weight in a distant band can pull a mark far out, and the centre too.", "Densities of states are of both spins, and are converged to about 5%, except beside narrow peaks and in dips. Those at the Fermi level are averaged over about 0.1 eV, so beside a steep edge they take in its tail.", "The rest of the states lies in shells that aren't named, such as most elements' outer s, or in no orbital, as between the atoms. Most metals' empty p shells aren't projected on, so their neighbours' counts and shares take in part of that weight."], "values": {"filled_shells": {"V 3d": {"electrons_per_atom": 4.0, "centre_eV": -2.88, "lower_mark_eV": -7.2, "upper_mark_eV": -0.5}, "Zn 3d": {"electrons_per_atom": 10.0, "centre_eV": -7.01, "lower_mark_eV": -7.3, "upper_mark_eV": -6.7}, "C 2p": {"electrons_per_atom": 3.3, "centre_eV": -4.7, "lower_mark_eV": -6.3, "upper_mark_eV": -3.6}, "S 3p": {"electrons_per_atom": 4.5, "centre_eV": -6.1, "lower_mark_eV": -8.3, "upper_mark_eV": -3.3}}, "states_at_the_fermi_level_per_eV_per_atom": 0.72, "mean_states_per_eV_per_atom_in_ranges_from_the_fermi_level": {"−1.5 to 0 eV": 0.53, "−0.3 to 0 eV": 0.5, "0 to 0.3 eV": 0.77, "0 to 1.5 eV": 1.06}, "shares_at_the_fermi_level_percent": {"V 3d": 89, "C 2p": 2, "S 3p": 1, "the rest": 6}, "states_at_the_fermi_level_per_eV_per_atom_of_its_element": {"V 3d": 1.28, "Zn 3d": 0.022, "C 2p": 0.07, "S 3p": 0.077}}, "structure": {"cell": {"a": 3.014, "c": 11.72}, "sites": [["V", "2g", 0, 0, 0.361], ["V", "2h", "1/3", "2/3", 0.1809], ["Zn", "1a", 0, 0, 0], ["C", "2i", "2/3", "1/3", 0.2644], ["S", "1d", "1/3", "2/3", 0.5]], "relaxed_in": "r²SCAN", "starting_structure": "a calculated one from the Open Quantum Materials Database"}, "ground_state": {"method": "r²SCAN", "program": "our DFT code", "energy_above_hull_meV_per_atom": 90, "magnetic_order": "none"}, "notes_on_the_results": {"notes": ["Within 1.5 eV of the Fermi level the density of states, per eV and atom and averaged over about 0.1 eV, is highest (1.62) at +1.05 eV. Within 1.5 eV of the Fermi level it is lowest (0.29) at −0.35 eV."]}, "run_times": {"this_property": ["Our DFT code, r²SCAN single point with density of states (8 atoms, 588 k-points, 3,750-point k-mesh for the density of states): 51 s on 4 vCPUs (AMD EPYC)."]}}